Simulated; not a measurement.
{"subject": "SnO₂ with Te on 4.17% of the Sn sites (1.1×10²¹ cm⁻³)", "series": ["Dopants on 4.17% of the Sn sites of SnO₂ (1.1×10²¹ cm⁻³)", "Te on Sn in SnO₂"], "host": {"name": "SnO₂", "space_group": "P4_2/mnm", "conventional_vectors_ang": {"a": [4.759, 0.0, 0.0], "b": [0.0, 4.759, 0.0], "c": [0.0, 0.0, 3.201]}, "about": "Its lattice was relaxed beforehand in our DFT code, with r²SCAN.", "conduction_edge_at": "Γ", "valence_edge_at": "Γ"}, "cell": {"about": "One neutral dopant in a periodic cell with the undoped lattice, so the dopants form an ordered array, all of them substitutional, with no pairs, clusters or compensating defects. It doesn't show whether so much can be dissolved, or how much of it would be active in a real sample. In particular, one neutral dopant can't form a negative DX centre by taking another's electron.", "formula": "Sn23O48Te", "nearest_dopants_apart_ang": 9.5, "vectors_ang": [[0.0, 9.519, 0.0], [-9.519, 0.0, 0.0], [4.759, 4.759, 9.603]]}, "structure": {"method": "r²SCAN in VASP 6.6.1 (our patched build), on a k-mesh of 3×3×3, through Γ, with our own optimiser. PBEsol first relaxed 6 starts with no symmetry in a cell of 72 atoms: the dopant on its site, with its neighbours moved out or in, with a bond broken in either of two ways, and shaken. r²SCAN then relaxed the lowest few there, each with the symmetry that it nearly had, and the best once more with no symmetry and a bond stretched. That search was repeated in a cell of 48 atoms, where free electrons cost more, and its best form, if new, was tried too. A form with less symmetry is taken only if it's lower by about 0.03 eV. In r²SCAN, a dopant whose valence differs from the replaced atom's began with a moment, and unless one is given lost it, or was lower without it. A hybrid's own relaxation, which wasn't run, might trap a carrier that this leaves free.", "known_error": "The search can miss a lower form for a dopant with two or more spare electrons. ", "site": "Sn site, beside 6 O", "point_group": "mmm", "keeps_the_site's_symmetry": true, "dopant's_move_ang": 0.0, "bonds_ang": ["O 2.107", "O 2.107", "O 2.130", "O 2.130", "O 2.130", "O 2.130"], "the_replaced_atom's_bonds_ang": ["O 2.058", "O 2.058", "O 2.067", "O 2.067", "O 2.067", "O 2.067"], "atoms_near_the_dopant_ang": ["Te 0.000 0.000 0.000", "O 1.490 1.490 0.000", "O -1.490 -1.490 0.000", "O -0.936 0.936 1.669", "O -0.936 0.936 -1.669", "O 0.936 -0.936 1.669", "O 0.936 -0.936 -1.669", "Sn 0.000 0.000 -3.246", "Sn 0.000 0.000 3.246", "O -3.285 1.442 0.000", "O -1.442 3.285 0.000", "O 1.442 -3.285 0.000", "O 3.285 -1.442 0.000", "Sn -2.389 2.389 1.609", "Sn -2.389 2.389 -1.609", "Sn 2.389 -2.389 1.609", "Sn 2.389 -2.389 -1.609", "Sn 2.400 2.400 1.610", "Sn 2.400 2.400 -1.611", "Sn -2.400 -2.400 1.610", "Sn -2.400 -2.400 -1.611", "O 1.460 1.460 -3.201", "O -1.460 -1.460 3.201", "O -1.460 -1.460 -3.201", "O 1.460 1.460 3.201"]}, "lattice_strain": {"method": "r²SCAN in VASP 6.6.1 (our patched build): the doped cell's stress, less the undoped cell's and corrected for the plane waves' cutoff and the forces left on its atoms, over the host's stiffness. This is the strain that would free the cell, to first order, averaged over the dopant's orientations. It includes the free carriers' own effect. The bands below are at the undoped lattice, and the gap's further change is the undoped host's under this strain, in r²SCAN.", "known_error": "Against measured lattices, for 17 dopants in Si, Ge, diamond, GaAs, GaSb and two oxides, the median error in the strain over the dopants' density was 0.25 Å³, or 9%, with every sign right, which passed our check. In those oxides, Nb's in SrTiO₃ was 1% too large, and Sn's in In₂O₃ 37% too small. It has no layered host.", "mean_linear_strain_percent": 0.26, "by_axis_percent": {"across c": 0.213, "along c": 0.352}, "linear_strain_over_the_dopants'_density_ang3": 2.26, "gap's_further_change_eV": -0.094}, "bands": {"method": "Each method is a self-consistent run in VASP 6.6.1 (our patched build) on the structure above, with a Gaussian smearing of 0.08 eV and no spin–orbit coupling. Our own script unfolds its orbitals by projecting them on the host's Bloch states. A doped cell's band edge is where most of the weight of the host's edge state has gone, so the dopant's own states may lie in the gap beyond it. Where the dopant splits degenerate states, an edge or valley is the mean of those that fold onto one k-point of the cell. Changes are from the same cell with no dopant, and an edge's own shift is against the mean potential at the cores of the host's atoms beyond the dopant's neighbours. A share on an atom is that of the weight within all the atoms' spheres. Carriers count as free where over half of their orbital (or 35%, if that gives a whole number of them) lies on the host's few states nearest the edge, or nearly all on its nearest dozen, and the edge itself holds some. Two filled orbitals that share one such state evenly count as one. The plane waves reach 430 eV, with the PAW files O_GW, Sn_d and Te_GW. Levels are from the doped cell's valence edge, and their ranges are over the k-points that were run. The dopant's own are the states with over a quarter of their weight on it, within the energies that were looked at. For these levels, an edge that isn't well defined is taken as the undoped cell's, aligned by the potential at the cores, or, in a cell with no free carriers or partly filled band, as its lowest empty level, if that is higher.", "known_error": "Which of a dopant's carriers are bound, and its own levels, weren't checked against measurements, and one dopant in a cell can't be a mixture of charge states. Mo on 6.25% of In₂O₃'s In sites has no free electrons here in HSE06, though measured Mo-doped films have 2 to 5×10²⁰ cm⁻³. In our tests on F in ZnO and Al in Si, a cutoff of 620 eV with finer grids moved the meta-GGAs' change of gap, Fermi level and mass by at most 1%. For Al in 54 atoms of Si, a finer k-mesh moved HSE06's by 3%, 1% and under 1%. The array's shape matters. For 147 dopants in two shapes of cell, scaled to one concentration, r²SCAN's change of gap differed by a median of 0.012 eV (28% of it), and for one in ten by over 0.04 eV, or more than its own size.", "HSE06, a screened hybrid": {"k_mesh": "2×2×2, shifted off Γ", "spin": "It was run without spin.", "outcome": "It gives no free carriers.", "undoped_gap_eV": 2.828, "conduction_edge": {"note": "It isn't well defined, since the dopant spreads its weight over levels that lie well apart.", "split_between": [{"shift_eV": -1.336, "weight_percent": 44}, {"shift_eV": 0.68, "weight_percent": 55}]}, "valence_edge": {"shift_eV": -0.02, "weight_kept_percent": 100, "on_the_dopant_percent": 0.0}, "gap_between_the_cell's_filled_and_empty_bands_at_the_k_points_run_eV": 1.591, "conduction_band_at_the_level_that_one_electron_for_each_dopant_would_reach": {"slope_over_the_undoped_band's": 0.92, "with_only_the_seven_nearest_put_down_to_the_array": 0.9, "with_the_array's_own_slowing": 0.77, "weight_kept_percent": 83, "on_the_dopant_percent": 2.5, "mostly_in_its_shell": "s", "on_the_replaced_atom_when_undoped_percent": 2.3}, "impurity_bands_in_the_gap": [{"range_at_its_few_k_points_eV": [1.51, 1.94], "on_the_dopant_percent": 27, "on_its_neighbours_percent": 51, "can_hold_electrons": 2}], "dopant's_own_levels": [{"shell": "p", "range_at_its_few_k_points_eV": [6.06, 6.3], "on_the_dopant_percent": 33}], "energies_looked_at_eV": [-1.1, 7.0], "notes": ["Its k-mesh is too coarse to give a wide band's mean level or filling, and may part one such band into several entries."]}, "r²SCAN, a meta-GGA": {"k_mesh": "4×4×4, shifted off Γ", "spin": "It was run without spin.", "outcome": "It gives no free carriers.", "undoped_gap_eV": 1.787, "conduction_edge": {"note": "It isn't well defined, since the dopant spreads its weight over levels that lie well apart.", "split_between": [{"shift_eV": -0.855, "weight_percent": 56}, {"shift_eV": 0.77, "weight_percent": 43}]}, "valence_edge": {"shift_eV": -0.025, "weight_kept_percent": 99, "on_the_dopant_percent": 0.0}, "gap_between_the_cell's_filled_and_empty_bands_at_the_k_points_run_eV": 1.1, "impurity_bands_in_the_gap": [{"mean_eV": 1.38, "range_eV": [0.96, 1.48], "filled_percent": 100, "on_the_dopant_percent": 25, "on_its_neighbours_percent": 50, "can_hold_electrons": 2}], "dopant's_own_levels": [{"shell": "p", "lies": "in the conduction band", "mean_eV": 5.13, "range_eV": [4.99, 5.5], "filled_percent": 0, "on_the_dopant_percent": 38}], "energies_looked_at_eV": [-1.2, 6.1]}, "TASK, a meta-GGA made for band gaps": {"k_mesh": "4×4×4, shifted off Γ", "spin": "It was run without spin.", "outcome": "It gives no free carriers.", "undoped_gap_eV": 2.653, "conduction_edge": {"note": "It isn't well defined, since the dopant spreads its weight over levels that lie well apart.", "split_between": [{"shift_eV": -1.25, "weight_percent": 41}, {"shift_eV": 0.608, "weight_percent": 57}]}, "valence_edge": {"shift_eV": -0.018, "weight_kept_percent": 100, "on_the_dopant_percent": 0.0}, "gap_between_the_cell's_filled_and_empty_bands_at_the_k_points_run_eV": 1.497, "impurity_bands_in_the_gap": [{"mean_eV": 1.7, "range_eV": [1.42, 1.78], "filled_percent": 100, "on_the_dopant_percent": 27, "on_its_neighbours_percent": 53, "can_hold_electrons": 2}], "dopant's_own_levels": [{"shell": "p", "lies": "in the conduction band", "mean_eV": 5.9, "range_eV": [5.64, 6.27], "filled_percent": 0, "on_the_dopant_percent": 39}], "energies_looked_at_eV": [-1.2, 6.8]}, "LAK, a meta-GGA made for gaps and bonding": {"k_mesh": "4×4×4, shifted off Γ", "spin": "It was run without spin.", "outcome": "It gives no free carriers.", "undoped_gap_eV": 2.197, "conduction_edge": {"note": "It isn't well defined, since the dopant spreads its weight over levels that lie well apart.", "split_between": [{"shift_eV": -1.001, "weight_percent": 49}, {"shift_eV": 0.695, "weight_percent": 49}]}, "valence_edge": {"shift_eV": -0.023, "weight_kept_percent": 99, "on_the_dopant_percent": 0.0}, "gap_between_the_cell's_filled_and_empty_bands_at_the_k_points_run_eV": 1.252, "impurity_bands_in_the_gap": [{"mean_eV": 1.57, "range_eV": [1.22, 1.66], "filled_percent": 100, "on_the_dopant_percent": 27, "on_its_neighbours_percent": 50, "can_hold_electrons": 2}], "dopant's_own_levels": [{"shell": "p", "lies": "in the conduction band", "mean_eV": 5.42, "range_eV": [5.15, 5.52], "filled_percent": 0, "on_the_dopant_percent": 41}], "energies_looked_at_eV": [-1.2, 6.4]}, "agreement": "The methods agree on the number of free carriers."}, "run_times": ["PBEsol relaxation of a doped cell in VASP, 12 runs (48 to 72 atoms): 117 to 728 s each on 8 vCPUs (AMD EPYC, Intel Xeon).", "r²SCAN relaxation of a doped cell in VASP, 6 runs (48 to 72 atoms): 668 to 4,961 s each on 32 vCPUs (AMD EPYC, Intel Xeon).", "r²SCAN relaxation of a doped cell in VASP (48 atoms): 1,237 s on 16 vCPUs (Intel Xeon).", "r²SCAN bands of the doped cell in VASP (72 atoms): 2,299 s on 32 vCPUs (Intel Xeon).", "r²SCAN stress of the doped cell in VASP (72 atoms): 1,514 s on 32 vCPUs (Intel Xeon).", "r²SCAN stress of the undoped cell in VASP (72 atoms): 1,057 s on 32 vCPUs (AMD EPYC).", "r²SCAN bands of the undoped cell in VASP (72 atoms): 805 s on 32 vCPUs (AMD EPYC).", "TASK bands of the doped cell in VASP (72 atoms): 876 s on 32 vCPUs (AMD EPYC).", "TASK bands of the undoped cell in VASP (72 atoms): 749 s on 32 vCPUs (AMD EPYC).", "LAK bands of the doped cell in VASP (72 atoms): 824 s on 32 vCPUs (AMD EPYC).", "LAK bands of the undoped cell in VASP (72 atoms): 565 s on 32 vCPUs (AMD EPYC).", "HSE06 bands of the doped cell in VASP (72 atoms): 8,673 s on 32 vCPUs (Intel Xeon).", "HSE06 bands of the undoped cell in VASP (72 atoms): 6,934 s on 32 vCPUs (AMD EPYC)."]}